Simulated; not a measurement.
{"formula": "K2Cu3RhF12", "space_group": "P-1", "property": "Bader charges", "method": {"name": "r²SCAN+U (U = 3 eV on Cu), with Bader's analysis of the density", "program": "our DFT code", "known_error": "In our tests on over 100 crystals, our DFT code's and VASP's mean charges of an element differed by 0.01 e in the median, and by about 0.3 e at most, in perchlorates, where our DFT code's match a calculation with all the electrons."}, "notes": ["Sites are numbered by element in the order of the structure's list, and are given only where an element's atoms differ by 0.05 e or more.", "A Bader charge is not an oxidation state: in a salt it's usually smaller, and in an alloy it also counts how the atoms share the space.", "Our own script averages the atoms' charges, and gives any maximum of the density on a bond between two like atoms of a non-metal or metalloid to those atoms.", "The remaining notes are on the crystal's structure and ground state.", "r²SCAN+U can choose the wrong magnetic order, or give one to a crystal that really has none.", "Where Cu is beyond divalent, the gap and the moments can be false: r²SCAN with a U gave both to LaCuO₃, whose films are paramagnetic metals (Wang et al., arXiv:2504.07369, 2025).", "With a U, an order of the d orbitals can distort a crystal far more than it really does."], "caution": "The crystal's structure or ground state is in some doubt; see the notes after the results.", "structure": {"cell": {"a": 6.429, "b": 7.012, "c": 7.676, "alpha": 63.18, "beta": 66.14, "gamma": 62.92}, "sites": [["K", "2i", 0.4445, 0.3694, 0.2858], ["Cu", "1a", 0, 0, 0], ["Cu", "1c", 0, 0.5, 0], ["Cu", "1d", 0.5, 0, 0], ["Rh", "1b", 0, 0, 0.5], ["F", "2i", 0.1114, 0.6831, 0.0451], ["F", "2i", 0.1126, 0.6803, 0.6643], ["F", "2i", 0.1668, 0.9079, 0.2646], ["F", "2i", 0.2817, 0.0284, 0.4909], ["F", "2i", 0.3179, 0.0041, 0.855], ["F", "2i", 0.3319, 0.3108, 0.9723]], "relaxed_in": "r²SCAN+U (U = 3 eV on Cu)", "starting_structure": "a calculated one from the Alexandria database"}, "values": {"mean_charges_e": {"K": 0.92, "Cu": 1.44, "Rh": 2.01, "F": -0.68}, "charges_of_unlike_sites_e": {"F1": -0.73, "F2": -0.67, "F3": -0.65, "F4": -0.6, "F5": -0.71, "F6": -0.73}, "mean_basin_volumes_Å3": {"K": 20.2, "Cu": 9.3, "Rh": 10.6, "F": 14.2}}, "ground_state": {"method": "r²SCAN+U", "program": "our DFT code", "energy_above_hull_meV_per_atom": 15, "magnetic_order": "ferrimagnetic", "kind_of_order_is_decided_in_this_method": false}, "notes_on_the_results": {"notes": ["The basins leave out 6% of the cell, where the density is under 0.001 electrons per bohr³.", "The remaining notes are on the crystal's structure and ground state.", "The crystal's relaxation began in space group R-3m with 18 atoms in the primitive cell, and didn't keep that symmetry.", "The magnetic order is undecided, since the states that were compared may fill their orbitals differently.", "Against the structure on which the magnetic orders were first compared, the lowest one's relaxation strains the crystal by up to 6.2% and shifts atoms by up to 1.40 Å.", "The crystal has moments on Rh, which has no U, and in our tests on such compounds the gap in r²SCAN+U was typically a third of HSE06's.", "The ground state leaves out spin–orbit coupling, which is strong on Rh, and can change or remove the moments, and with them the order and any gap."]}, "run_times": {"this_property": ["Our DFT code, r²SCAN+U single point with Bader charges (36 atoms, 100 k-points, spin-polarised): 2.1 min on 16 vCPUs (AMD EPYC)."]}}